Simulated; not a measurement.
{"formula": "NaEuMo2O8", "space_group": "I-4", "property": "Bader charges", "method": {"name": "r²SCAN, with Bader's analysis of the density", "program": "our DFT code", "known_error": "In our tests on over 100 crystals, our DFT code's and VASP's mean charges of an element differed by 0.01 e in the median, and by about 0.3 e at most, in perchlorates, where our DFT code's match a calculation with all the electrons."}, "notes": ["A Bader charge is not an oxidation state: in a salt it's usually smaller, and in an alloy it also counts how the atoms share the space.", "Our own script averages the atoms' charges, and gives any maximum of the density on a bond between two like atoms of a non-metal or metalloid to those atoms.", "The remaining notes are on the crystal's structure and ground state.", "r²SCAN puts Eu's filled 4f levels too high, which narrows the gap of a compound of divalent Eu or closes it, and its volume can be 5% too small. It also binds trivalent Eu too weakly, by about 0.6 eV for each Eu atom beyond its usual error, in our test against measurement.", "Beside the open 4f shell of trivalent Ce, Eu or Yb, the gap in r²SCAN usually opens at the 4f levels, and was 4 to 8 times too narrow in our tests on five oxides.", "r²SCAN can choose the wrong magnetic order, or give one to a crystal that really has none."], "caution": "The crystal's structure or ground state is in some doubt; see the notes after the results.", "structure": {"cell": {"a": 5.24, "c": 11.325}, "sites": [["Na", "2a", 0, 0, 0], ["Eu", "2c", 0, 0.5, 0.25], ["Mo", "2b", 0, 0, 0.5], ["Mo", "2d", 0, 0.5, 0.75], ["O", "8g", 0.1462, 0.2392, 0.4117], ["O", "8g", 0.1568, 0.7416, 0.8329]], "relaxed_in": "r²SCAN", "starting_structure": "a calculated one from the Materials Project"}, "values": {"mean_charges_e": {"Na": 0.9, "Eu": 2.22, "Mo": 2.76, "O": -1.08}, "mean_basin_volumes_Å3": {"Na": 8.1, "Eu": 14.7, "Mo": 9.7, "O": 14.2}}, "ground_state": {"method": "r²SCAN", "program": "our DFT code", "energy_above_hull_meV_per_atom": 0, "magnetic_order": "ferromagnetic", "kind_of_order_is_decided_in_this_method": false}, "notes_on_the_results": {"notes": ["The remaining notes are on the crystal's structure and ground state.", "Its Eu has a moment of about 6 μB, which marks it as trivalent, or nearly so. The real trivalent ion has no moment in its ground state, since its orbital moment, which is left out here, cancels its spin. r²SCAN also puts its one empty majority-spin 4f level at or just above the Fermi level, which closes any real gap or makes it far too narrow.", "The magnetic order is undecided, since the lowest states are too close to rank with confidence."]}, "run_times": {"this_property": ["Our DFT code, r²SCAN single point with Bader charges (12 atoms, 256 k-points, spin-polarised): 2.0 min on 4 vCPUs (Intel Xeon)."]}}